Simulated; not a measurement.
{"formula": "Bi2Se4Cl7", "space_group": "P-1", "property": "refractive index and optical absorption", "method": {"name": "r²SCAN+rVV10 by independent particles, moved to HSE06's gap, without excitons, local fields, phonons or spin–orbit coupling", "program": "dft", "known_error": "In our tests on 54 crystals with direct gaps over 1.2 eV, it missed the refractive index measured below the gap by 3% on average, while Abbe numbers were about a quarter too high, and absorption near the edge was often only half the measured."}, "notes": ["Local fields would lower the index and the absorption most for light polarised perpendicular to its layers. In our tests on four layered semiconductors, that index less the one within the layers was 0.2 to 0.6 too high, so a large birefringence may be half the real one, and a small one many times too small or of the wrong sign. If p, d or f levels of Bi form a band edge, spin–orbit coupling mixes them, which can brighten a weak or forbidden transition, though not one that parity forbids, and can shrink the spread between polarisations.", "The onsets share the error of HSE06's gap. In our tests on 150 semiconductors to which it gave 1 to 4 eV, HSE06 missed the measured gap by 0.3 eV on average, and was up to about 1 eV too narrow in ionic ones.", "Coordinates of k are in the reciprocal axes of the conventional cell."], "caution": "Some of these results are doubtful; see the notes after them.", "structure": {"cell": {"a": 10.363, "b": 11.641, "c": 13.467, "alpha": 75.8, "beta": 85.77, "gamma": 68.82}, "sites": [["Bi", "2i", -0.0066, 0.1664, 0.1937], ["Bi", "2i", 0.2156, 0.9657, 0.5042], ["Bi", "2i", 0.323, 0.9436, 0.0085], ["Bi", "2i", 0.3633, 0.1638, 0.6853], ["Se", "2i", 0.0603, 0.5098, 0.3057], ["Se", "2i", 0.1269, 0.6029, 0.4184], ["Se", "2i", 0.1405, 0.6147, 0.1574], ["Se", "2i", 0.2486, 0.4522, 0.0736], ["Se", "2i", 0.3591, 0.4702, 0.4187], ["Se", "2i", 0.4, 0.307, 0.2053], ["Se", "2i", 0.4036, 0.5869, 0.2618], ["Se", "2i", 0.4589, 0.5724, 0.8185], ["Cl", "2i", 0.0269, 0.9301, 0.3916], ["Cl", "2i", 0.0933, 0.5934, 0.8416], ["Cl", "2i", 0.1291, 0.2031, 0.0268], ["Cl", "2i", 0.1675, 0.1161, 0.7993], ["Cl", "2i", 0.1726, 0.8992, 0.1649], ["Cl", "2i", 0.1943, 0.7649, 0.6293], ["Cl", "2i", 0.1987, 0.1524, 0.3016], ["Cl", "2i", 0.207, 0.2333, 0.5258], ["Cl", "2i", 0.2419, 0.7807, 0.934], ["Cl", "2i", 0.2953, 0.4022, 0.6757], ["Cl", "2i", 0.3942, 0.7962, 0.4138], ["Cl", "2i", 0.4343, 0.9261, 0.6256], ["Cl", "2i", 0.4606, 0.0198, 0.1332], ["Cl", "2i", 0.473, 0.2647, 0.9234]], "relaxed_in": "r²SCAN+rVV10", "starting_structure": "a calculated one from the Materials Project"}, "values": {"refractive_index_at_long_wavelengths": 2.38, "electronic_permittivity": 5.68, "refractive_index_at_589_nm": 2.17, "refractive_index_at_589_nm_by_polarisation": {"at 24° from c": 1.85, "at 24° from a": 2.17, "at 21° from b": 2.48}, "birefringence_at_long_wavelengths": 0.225, "birefringence_at_589_nm": 0.622, "abbe_number": null, "onset_of_direct_absorption_at_1_per_μm_eV": 1.64, "onset_above_band_gap_eV": 0.05, "onset_of_direct_absorption_at_10_per_μm_eV": 1.77, "direct_absorption_at_589_nm_per_μm": 6.0, "efficiency_of_an_ideal_solar_cell_0.5_μm_thick_by_direct_absorption_percent": 28.5}, "ground_state": {"method": "r²SCAN+rVV10", "program": "dft", "energy_above_hull_meV_per_atom": 4, "magnetic_order": "none"}, "notes_on_the_results": {"notes": ["Every transition is moved up by 0.48 eV, which makes the least direct gap 1.64 eV, as in HSE06. The band gap in HSE06 is 1.59 eV, and without phonons nothing is absorbed between the two.", "The transition across r²SCAN+rVV10's least direct gap, at a point near k = (0.08, −0.25, 0.22), is weak: its Kane energy 2|p|²/m is 0.02 eV, as a mean over polarisations. The first transition at that point whose mean Kane energy is 1 eV or more lies 2.65 eV higher.", "Some polarisation reaches 1 per μm at 1.64 eV, and at 2.32 eV all of them do, a spread of 0.68 eV. The first polarisation lies at 25° from a and the last at 27° from c, 82° apart.", "Up to 9 eV, the mean ε₂, smoothed by 0.1 eV, has peaks of 3.5 at 1.8 eV, 1.6 at 2.5 eV, 7.6 at 6.0 eV and 3.8 at 8.5 eV.", "Light of 589 nm lies above the direct gap, so the index there is the real part of a complex one, which we haven't tested and which can change fast with the wavelength. The mean index rises by 0.0476 from 656 to 486 nm, for an Abbe number of 24.8, which doesn't count, since the crystal absorbs at or near those wavelengths.", "The mean indices, the absorption, its onsets and the efficiency are from n and k averaged over the three principal polarisations, whose permittivities are the eigenvalues of the complex tensor. The electronic permittivity is the mean of those eigenvalues in the static limit, and so needn't be the mean index squared. At 589 nm the three polarisations have indices of 1.88, 2.16 and 2.46, and coefficients 4πk/λ of 14, 3.6 and 0.50 per μm. The principal polarisations aren't all linear here, so their indices differ from those of linear ones, which give the birefringence. The onsets that are given for single polarisations are for linear ones, which needn't be these. Where the polarisations differ much, a real film or powder can be far from their mean, depending on its grains' size and orientation.", "Sunlight (AM1.5G) offers 25.9 mA/cm² above the band gap of 1.59 eV, of which a film 500 nm thick on a mirror, with no reflection at its front, absorbs 24.1. With only the radiative loss of a perfect absorber with that gap, a film's efficiency would be 28.5%.", "The remaining notes are on the crystal's structure and ground state.", "Spin–orbit coupling narrows the gap in r²SCAN+rVV10 little, if at all. In our tests on such compounds of Pb, Bi or Po, that gap was typically 20 to 30% narrower than HSE06's, which may itself be too wide."]}, "run_times": {"this_property": ["HSE06 single point with band energies (52 atoms, 4 k-points, bands at 7 k-points): 2.1 min on 32 vCPUs (Intel Xeon).", "r²SCAN+rVV10 single point with independent-particle optics (52 atoms, 18 k-points, 545 bands, k·p interpolation between the k-points): 3.2 min on 16 vCPUs (Intel Xeon).", "r²SCAN+rVV10 single point with independent-particle optics (52 atoms, 18 k-points, 1 k-point for the optics, 79 empty bands): 98 s on 16 vCPUs (AMD EPYC).", "Together these used 2.4 vCPU-hours."]}}